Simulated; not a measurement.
{"material": "amorphous Ga₂Si₂O₇ on monolayer WSe₂", "family": "amorphous insulators on monolayer channels", "design": {"channel": "WSe2", "host": "Ga", "guest": "Si", "share": 0.5, "nitrogen": 0}, "what": "one cell of amorphous Ga₂Si₂O₇", "formula": "Ga22O77Si22", "method": "Quenched from the melt with the learned potential PET-MAD, which also gave the vibrations, and relaxed with its cell in r²SCAN (our DFT code). The gap with vibrations is from one snapshot, so its difference from the gap at rest is noisy. A gap is at Γ. It passes over one filled level for every 20 anions, and up to as many empty ones that are spread over fewer than ten atoms. The optical permittivity is from r²SCAN in VASP.", "check_against_measurements": {"summary": "This method failed its check, against 20 barriers for holes by photoemission on MoS₂ and WS₂ of one or more layers. A change of insulator was 1.31 eV off (root mean square), where 0.5 was allowed and predicting no change gives 1.28. The values were 1.0 eV off, and the worst, one each of TiO₂ and ZnO, 2.5 eV. Three changes of channel on silica were 0.95 eV off, against 0.57. Six conduction edges by internal photoemission were from 0.4 eV too low to 1.4 eV too high. These figures are from before hydrogen was tethered to the anions in the melt. The channel's gap, which the barrier for electrons subtracts, is unchecked, as are the density, the permittivity and the bonds.", "properties": {}}, "caveats": ["By our own rule, a cell is partly crystallised if its cations' strongest Bragg peak is over half a perfect crystal's. Glassy ones have 0.15 to 0.4 of it, and some lie between.", "The hybrid's gaps of these glasses can miss those of real films by about 2 eV either way. Silica's is 9.9 eV against a measured 8.9 (Afanas'ev and Stesmans, 2000)."], "quench_ps": 13.8, "partly_crystallised": false, "density_g_cm3": 3.045, "optical_permittivity_zz": 2.395, "gap_ev": {"r2scan": 3.732, "hse06": 4.917, "dielectric_dependent_pbe0": 7.43, "dielectric_dependent_pbe0_with_vibrations": 6.958}, "cations": {"Ga": {"anions_around": 4.227, "median_bond_angstrom": 1.875}, "Si": {"anions_around": 4.0, "median_bond_angstrom": 1.616}}, "largest_force_left_ev_angstrom": 0.018, "structure_from_learned_potential": {"lattice_angstrom": [[12.26, 0.0, 0.0], [0.0, 12.26, 0.0], [0.0, 0.0, 12.26]], "sites_fractional": [["O", 0.8692, 0.1608, 0.0088], ["O", 0.7583, 0.1718, 0.7834], ["O", 0.5705, 0.0355, 0.7146], ["Si", 0.1331, 0.381, 0.7238], ["Si", 0.5244, 0.494, 0.139], ["Si", 0.6973, 0.2727, 0.8345], ["Ga", 0.896, 0.4502, 0.8254], ["O", 0.5865, 0.5504, 0.2388], ["O", 0.3494, 0.5883, 0.545], ["O", 0.7958, 0.939, 0.752], ["Si", 0.3501, 0.3342, 0.2592], ["Ga", 0.018, 0.6855, 0.3948], ["O", 0.0738, 0.1458, 0.8875], ["Si", 0.9116, 0.6008, 0.0198], ["O", 0.7775, 0.3719, 0.885], ["O", 0.1059, 0.8182, 0.0315], ["Ga", 0.327, 0.4698, 0.0299], ["O", 0.2332, 0.3468, 0.7995], ["Ga", 0.0679, 0.6466, 0.7471], ["O", 0.3167, 0.2228, 0.1972], ["O", 0.9473, 0.0043, 0.3921], ["Ga", 0.9915, 0.2345, 0.9802], ["Ga", 0.3921, 0.2519, 0.4926], ["O", 0.5026, 0.1687, 0.5661], ["Ga", 0.1252, 0.5493, 0.2319], ["O", 0.4068, 0.22, 0.7839], ["Ga", 0.2545, 0.8851, 0.05], ["O", 0.8344, 0.5054, 0.0816], ["O", 0.2274, 0.3853, 0.2743], ["O", 0.6198, 0.333, 0.7482], ["O", 0.0428, 0.2825, 0.7255], ["O", 0.7374, 0.6932, 0.2934], ["Ga", 0.9707, 0.8988, 0.4884], ["O", 0.2447, 0.5574, 0.9299], ["O", 0.3982, 0.3838, 0.9324], ["O", 0.1923, 0.9519, 0.9127], ["O", 0.4246, 0.0085, 0.2641], ["Ga", 0.8821, 0.4321, 0.2088], ["O", 0.2797, 0.8844, 0.3692], ["O", 0.4287, 0.3602, 0.5969], ["O", 0.1394, 0.7483, 0.8342], ["O", 0.2882, 0.7956, 0.5622], ["Ga", 0.997, 0.788, 0.1395], ["Si", 0.493, 0.0398, 0.6128], ["Si", 0.6414, 0.6293, 0.5536], ["Si", 0.2921, 0.6787, 0.6214], ["O", 0.0822, 0.4949, 0.7881], ["Si", 0.2141, 0.8665, 0.4798], ["O", 0.1356, 0.5791, 0.3869], ["O", 0.6412, 0.2424, 0.9543], ["O", 0.449, 0.5831, 0.0702], ["O", 0.2525, 0.5825, 0.16], ["Si", 0.3347, 0.2865, 0.8702], ["O", 0.9911, 0.3754, 0.9304], ["Si", 0.9232, 0.9518, 0.7367], ["Ga", 0.3849, 0.098, 0.1526], ["Si", 0.5674, 0.8462, 0.4597], ["O", 0.0955, 0.8086, 0.4545], ["O", 0.4885, 0.1184, 0.054], ["O", 0.1765, 0.1133, 0.7011], ["O", 0.3449, 0.6832, 0.7409], ["O", 0.79, 0.4844, 0.3101], ["O", 0.0896, 0.1984, 0.0927], ["Si", 0.8831, 0.5899, 0.6195], ["Ga", 0.5068, 0.265, 0.6905], ["O", 0.0394, 0.5724, 0.0463], ["O", 0.8142, 0.8963, 0.2535], ["O", 0.6919, 0.8636, 0.42], ["O", 0.3636, 0.0224, 0.6373], ["O", 0.6469, 0.0252, 0.9364], ["O", 0.574, 0.7431, 0.5423], ["Si", 0.0635, 0.1536, 0.7537], ["O", 0.5782, 0.5547, 0.6412], ["O", 0.5251, 0.9556, 0.5167], ["O", 0.6063, 0.4364, 0.0595], ["Si", 0.3888, 0.8882, 0.295], ["Ga", 0.4539, 0.5014, 0.5936], ["O", 0.1947, 0.3949, 0.0484], ["O", 0.9391, 0.6802, 0.6964], ["Ga", 0.2809, 0.6871, 0.8719], ["O", 0.0303, 0.4211, 0.2191], ["O", 0.8112, 0.3059, 0.1475], ["O", 0.1576, 0.4099, 0.5985], ["O", 0.2694, 0.1774, 0.5157], ["O", 0.9623, 0.0789, 0.7219], ["Ga", 0.1102, 0.4776, 0.9537], ["Ga", 0.3486, 0.6856, 0.1199], ["O", 0.635, 0.5656, 0.4372], ["Si", 0.2499, 0.0768, 0.5976], ["Ga", 0.1168, 0.5259, 0.5226], ["Ga", 0.7379, 0.3861, 0.0317], ["Ga", 0.1856, 0.1051, 0.9898], ["O", 0.0318, 0.6791, 0.2433], ["O", 0.01, 0.9247, 0.1956], ["O", 0.8923, 0.584, 0.8914], ["Si", 0.0964, 0.86, 0.902], ["Ga", 0.1462, 0.3153, 0.1666], ["O", 0.3491, 0.8215, 0.1826], ["O", 0.1629, 0.6367, 0.6271], ["Si", 0.6116, 0.1221, 0.015], ["O", 0.7686, 0.6422, 0.5814], ["O", 0.4863, 0.8211, 0.3564], ["O", 0.9872, 0.9004, 0.846], ["O", 0.2599, 0.0239, 0.0983], ["O", 0.876, 0.4726, 0.6797], ["Ga", 0.6951, 0.0354, 0.7973], ["Si", 0.6913, 0.5707, 0.3179], ["O", 0.9698, 0.8904, 0.6309], ["O", 0.8881, 0.7219, 0.0641], ["O", 0.3288, 0.7672, 0.9884], ["Si", 0.8138, 0.1681, 0.1273], ["O", 0.8925, 0.7789, 0.4161], ["O", 0.1805, 0.9811, 0.5349], ["Si", 0.9156, 0.9848, 0.2654], ["Si", 0.7814, 0.8064, 0.3433], ["O", 0.4218, 0.4128, 0.1745], ["O", 0.6895, 0.1282, 0.1247], ["O", 0.2876, 0.1998, 0.9545], ["O", 0.8805, 0.1053, 0.2212], ["O", 0.4206, 0.3208, 0.3679], ["O", 0.9683, 0.5784, 0.511]]}, "structure_after_r2scan": {"lattice_angstrom": [[12.228, 0.157, -0.213], [0.157, 12.046, 0.013], [-0.213, 0.013, 12.532]], "sites_fractional": [["O", 0.8764, 0.1632, 0.0066], ["O", 0.7295, 0.1641, 0.7842], ["O", 0.5608, 0.0007, 0.7219], ["Si", 0.1337, 0.3796, 0.7237], ["Si", 0.5327, 0.4855, 0.1456], ["Si", 0.6833, 0.2699, 0.8439], ["Ga", 0.8808, 0.4534, 0.8268], ["O", 0.5987, 0.5602, 0.2295], ["O", 0.3514, 0.5821, 0.5584], ["O", 0.7921, 0.9356, 0.7572], ["Si", 0.3629, 0.3379, 0.2664], ["Ga", 0.0078, 0.6841, 0.3925], ["O", 0.074, 0.1497, 0.8831], ["Si", 0.9001, 0.6121, 0.003], ["O", 0.7739, 0.3631, 0.8892], ["O", 0.1031, 0.8257, 0.035], ["Ga", 0.3414, 0.4665, 0.9929], ["O", 0.2356, 0.335, 0.7969], ["Ga", 0.0779, 0.6518, 0.7491], ["O", 0.314, 0.2341, 0.1955], ["O", 0.9532, 0.0098, 0.3948], ["Ga", 0.9937, 0.2411, 0.975], ["Ga", 0.3846, 0.2411, 0.5047], ["O", 0.4979, 0.1534, 0.5785], ["Ga", 0.1392, 0.5446, 0.2513], ["O", 0.4079, 0.1972, 0.7807], ["Ga", 0.2541, 0.8855, 0.0573], ["O", 0.8448, 0.5104, 0.0762], ["O", 0.2482, 0.4115, 0.2618], ["O", 0.6036, 0.3392, 0.7615], ["O", 0.0412, 0.2841, 0.7214], ["O", 0.7421, 0.7056, 0.2826], ["Ga", 0.9705, 0.9022, 0.492], ["O", 0.2549, 0.5646, 0.9138], ["O", 0.4131, 0.3695, 0.9141], ["O", 0.1929, 0.9544, 0.918], ["O", 0.4136, 0.0132, 0.2725], ["Ga", 0.8996, 0.4392, 0.201], ["O", 0.2668, 0.8853, 0.3614], ["O", 0.4228, 0.3514, 0.6048], ["O", 0.1443, 0.7555, 0.8372], ["O", 0.2927, 0.7915, 0.5481], ["Ga", 0.999, 0.7766, 0.1401], ["Si", 0.4839, 0.0217, 0.6211], ["Si", 0.649, 0.6223, 0.5428], ["Si", 0.2971, 0.6833, 0.6232], ["O", 0.0911, 0.497, 0.7862], ["Si", 0.2091, 0.8631, 0.4714], ["O", 0.1318, 0.5772, 0.3978], ["O", 0.6324, 0.2383, 0.9588], ["O", 0.4323, 0.561, 0.0817], ["O", 0.2203, 0.6286, 0.1689], ["Si", 0.3401, 0.2708, 0.8624], ["O", 0.9909, 0.3832, 0.9233], ["Si", 0.9171, 0.9538, 0.7373], ["Ga", 0.3833, 0.1004, 0.1559], ["Si", 0.5579, 0.8393, 0.4579], ["O", 0.0905, 0.8042, 0.4536], ["O", 0.4959, 0.1173, 0.0731], ["O", 0.1651, 0.1002, 0.7008], ["O", 0.3507, 0.703, 0.74], ["O", 0.8084, 0.4937, 0.2983], ["O", 0.1018, 0.2094, 0.0801], ["Si", 0.8855, 0.5945, 0.6267], ["Ga", 0.5063, 0.2539, 0.696], ["O", 0.0327, 0.5953, 0.0026], ["O", 0.8042, 0.9173, 0.2649], ["O", 0.6797, 0.8617, 0.4188], ["O", 0.354, 0.0092, 0.6415], ["O", 0.6404, 0.0179, 0.9447], ["O", 0.5682, 0.7314, 0.5353], ["Si", 0.057, 0.153, 0.7524], ["O", 0.5944, 0.533, 0.6187], ["O", 0.5108, 0.9454, 0.519], ["O", 0.6101, 0.4409, 0.0563], ["Si", 0.3784, 0.8894, 0.2948], ["Ga", 0.4604, 0.4911, 0.5964], ["O", 0.2101, 0.4096, 0.0385], ["O", 0.9423, 0.6812, 0.7077], ["Ga", 0.2911, 0.7014, 0.8685], ["O", 0.0481, 0.4222, 0.2063], ["O", 0.8223, 0.311, 0.1431], ["O", 0.1592, 0.4099, 0.6026], ["O", 0.2596, 0.1743, 0.5265], ["O", 0.9495, 0.085, 0.7249], ["Ga", 0.1134, 0.486, 0.9445], ["Ga", 0.3407, 0.6817, 0.1214], ["O", 0.6588, 0.5696, 0.4251], ["Si", 0.24, 0.0684, 0.6009], ["Ga", 0.1162, 0.5317, 0.5327], ["Ga", 0.7459, 0.3968, 0.0318], ["Ga", 0.1883, 0.1067, 0.9847], ["O", 0.0144, 0.6626, 0.2458], ["O", 0.006, 0.9082, 0.2104], ["O", 0.8463, 0.5862, 0.8876], ["Si", 0.0958, 0.8641, 0.9068], ["Ga", 0.17, 0.3223, 0.1529], ["O", 0.3473, 0.8246, 0.1812], ["O", 0.1679, 0.6443, 0.632], ["Si", 0.6136, 0.1188, 0.0231], ["O", 0.7698, 0.6495, 0.5871], ["O", 0.475, 0.8159, 0.3562], ["O", 0.9873, 0.9054, 0.8451], ["O", 0.2601, 0.0289, 0.0992], ["O", 0.877, 0.4737, 0.6832], ["Ga", 0.6829, 0.0215, 0.8073], ["Si", 0.7062, 0.5795, 0.3071], ["O", 0.9625, 0.8951, 0.6316], ["O", 0.8829, 0.7317, 0.0573], ["O", 0.3324, 0.7675, 0.9932], ["Si", 0.8264, 0.1712, 0.1238], ["O", 0.8864, 0.7852, 0.4189], ["O", 0.1726, 0.9767, 0.5304], ["Si", 0.919, 0.9864, 0.2708], ["Si", 0.7755, 0.8178, 0.3437], ["O", 0.4618, 0.3923, 0.2025], ["O", 0.704, 0.1273, 0.1231], ["O", 0.2971, 0.1943, 0.9544], ["O", 0.8992, 0.1086, 0.2158], ["O", 0.4118, 0.3059, 0.3818], ["O", 0.968, 0.5844, 0.5213]]}, "run_times": ["r²SCAN and HSE06 on the channel in our DFT code, 2 runs (3 to 12 atoms): 24 to 45 s each on 16 vCPUs (AMD EPYC, Intel Xeon).", "melt, quench and vibrations of the glass with PET-MAD, 6 runs (121 atoms): 2,472 to 2,570 s each on 4 vCPUs (AMD EPYC).", "r²SCAN relaxation of the glass in our DFT code, 6 runs (121 atoms): 271 to 536 s each on 16 vCPUs (AMD EPYC, Intel Xeon).", "levels of the glass in our DFT code, once with HSE06 and twice with dielectric-dependent PBE0, 6 runs (121 atoms): 306 to 722 s each on 16 vCPUs (AMD EPYC).", "melt and quench of the film with PET-MAD, 16 runs (155 atoms): 1,133 to 2,859 s each on 4 vCPUs (AMD EPYC, Intel Xeon).", "relaxation of the sheet on the film with PET-MAD and D3, 16 runs (191 atoms): 289 to 915 s each on 4 vCPUs (AMD EPYC, Intel Xeon).", "r²SCAN+rVV10 relaxation of the stack in our DFT code, 16 runs (191 atoms): 80 to 355 s each on 16 vCPUs (AMD EPYC, Intel Xeon)."]}